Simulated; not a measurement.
{"formula": "AgSn5", "space_group": "Cmmm", "property": "Mössbauer parameters", "of": {"nucleus": "119Sn"}, "method": {"name": "r²SCAN", "program": "dft", "known_error": "In our tests its isomer shifts missed 27 measured ones by 0.12 mm/s on average, and its splittings were typically a quarter off, and too large for tin(II)."}, "notes": ["The parameters are for atoms at rest. Velocities are for the γ ray of 23.87 keV. The splitting has the sign of eQVzz, for the excited level's tabulated quadrupole moment Q of −132 mb (Stone, IAEA, INDC(NDS)-0833, 2021). A site's number counts its element's sites in the structure's order.", "The isomer shift is against CaSnO₃ or SnO₂, from the density at the nucleus by a straight line that is fitted to the measured shifts of 27 sites. How well it ranks similar crystals hasn't been tested.", "Spin–orbit coupling is left out, which can move the gradients at and beside Sn. In our tests it moved some heavy elements' by next to nothing, and Bi's in Bi₂Se₃ by over half.", "The remaining notes are on the crystal's structure and ground state.", "r²SCAN puts grey tin, the reference for Sn, about 0.1 eV per atom too far below white tin, the metal (against the real difference in Mehl et al., arXiv:2010.07168). So a metal's formation energy can be about 0.1 eV too high for each Sn atom, as our fit to measured intermetallics also finds, with a wide scatter. That changes its energy above the hull only where elemental Sn is a competing phase."], "values": {"sites": {"Sn1": {"isomer_shift_mm_per_s": 2.81, "quadrupole_splitting_mm_per_s": 0.27, "Vzz_1e21_V_per_m2": -2.95, "asymmetry": 0.74, "Vzz_axis": "along a"}, "Sn2": {"isomer_shift_mm_per_s": 2.91, "quadrupole_splitting_mm_per_s": -0.72, "Vzz_1e21_V_per_m2": 8.64, "asymmetry": 0.06, "Vzz_axis": "along b"}, "Sn3": {"isomer_shift_mm_per_s": 2.77, "quadrupole_splitting_mm_per_s": -0.4, "Vzz_1e21_V_per_m2": 4.77, "asymmetry": 0.23, "Vzz_axis": "along b"}}, "mean_isomer_shift_mm_per_s": 2.83}, "structure": {"cell": {"a": 4.526, "b": 15.999, "c": 4.292}, "sites": [["Ag", "2a", 0, 0, 0], ["Sn", "2c", 0.5, 0, 0.5], ["Sn", "4i", 0, 0.3272, 0], ["Sn", "4j", 0, 0.144, 0.5]], "relaxed_in": "r²SCAN", "starting_structure": "a calculated one from the Alexandria database"}, "ground_state": {"method": "r²SCAN", "program": "dft", "energy_above_hull_meV_per_atom": 239, "magnetic_order": "none"}, "notes_on_the_results": {"notes": ["At Sn3, a coarser mesh of k-points changes the quadrupole splitting by 0.03 mm/s.", "By Löwdin's projections, Sn1's valence shell holds 1.71 s and 2.48 p electrons, of which the p orbital along the axis of Vzz holds 0.87 electrons, and the two across it 0.81 each on average; Sn2's valence shell holds 1.68 s and 2.30 p electrons, of which the p orbital along the axis of Vzz holds 0.72 electrons, and the two across it 0.79 each on average; Sn3's valence shell holds 1.65 s and 2.43 p electrons, of which the p orbital along the axis of Vzz holds 0.80 electrons, and the two across it 0.82 each on average. These counts move charge from anions to cations, so they compare only between sites with like neighbours, and to about 0.03 electron. In our tests an imbalance of under 0.2 electron followed the gradient poorly. In a few test crystals an s electron was worth about +3.6 mm/s of shift, and a p electron −0.4."]}, "run_times": {"this_property": ["r²SCAN single point with electric field gradients (6 atoms, 2,688 k-points): 14 s on 16 vCPUs (AMD EPYC).", "r²SCAN single point with electric field gradients (6 atoms, 1,188 k-points): 34 s on 4 vCPUs (Intel Xeon).", "r²SCAN single point (6 atoms, 576 k-points): 32 s on 4 vCPUs (Intel Xeon).", "Together these used 8.1 vCPU-minutes."]}}